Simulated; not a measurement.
{"formula": "Si3N4", "space_group": "P31c", "property": "a dopant's or impurity's charge states, levels and formation energy", "of": {"defect": "Cr on Si's site", "site": ["Si", "6c", 0.082, 0.5124, 0]}, "series": ["Guests on Si's site in Si3N4 (P31c)", "Cr on Si's site in different crystals"], "results": {"r²SCAN": {"method": {"name": "r²SCAN supercell at one k-point, searched from several starting structures in PBEsol, corrected for its size, and set against HSE06's band edges, with the energies of the states that are stable or nearly so from a larger supercell of 168 atoms", "program": "VASP 6.6.1 for the supercells and the alignment of the band edges, and our DFT code for the host's permittivities, gap in HSE06 and competing phases, with our own scripts for the search, the relaxations and the size correction", "known_error": "As it's run here, against 45 measured levels of 3d metals on a site (19 in Si or Ge), this method was 0.21 eV off on average, or 17% of the gap (101% at worst), and mostly too high, where guessing mid-gap is 24% off. Any that it didn't find in the gap (8) count as at its edge. That missed our pass mark, since it often mistook the change from one guest to another. As it's run here, 30 levels of 3d metals were 0.19 eV from measured ones on average, or 22% of their mean depth, and mostly too high. Any that it didn't find in the gap (1) count as at its edge. The tests of the method as it's run here weren't blind: the calculation, and our rules for which values count, were refined after results on those cases had been seen, though nothing was fitted to them. With earlier builds and no larger supercell, a blind test passed our mark on 28 levels of Ti to Cu, nearly all in tetrahedral semiconductors, whose depths were 0.18 eV from measured ones on average (21% of the mean depth), though both in gaps of over 3.5 eV were 0.8 eV too high. Formation energies were checked only for 8 interstitial 3d metals in Si, and were 0.43 eV (16%) from measured ones on average, and mostly too low.", "formation_energies": "They are VASP's, all lowered by 0.03 eV, which is our DFT code's difference from it on single points at a charge of 0, each with its own elements. That is because VASP's PAW files here are lighter."}, "values": {"host_band_gap_in_HSE06_eV": 6.13, "stable_charges": [2, 1, 0, -1, -2], "transition_levels": [{"charges": "+2/+1", "above_valence_band_eV": 0.09, "below_conduction_band_eV": 6.04}, {"charges": "+1/0", "above_valence_band_eV": 0.9, "below_conduction_band_eV": 5.24}, {"charges": "0/-1", "above_valence_band_eV": 3.38, "below_conduction_band_eV": 2.75}, {"charges": "-1/-2", "above_valence_band_eV": 4.88, "below_conduction_band_eV": 1.26}], "formation_energy_with_fermi_level_at_valence_band_top_eV": {"+2": 0.68, "+1": 0.77, "0": 1.66, "-1": 5.05, "-2": 9.92, "-3": 16.15, "-4": 22.25}, "formation_energy_with_fermi_level_in_mid_gap_eV": 1.66, "growth_for_these_energies": {"favours_the_defect": "most", "chemical_potentials_from_elements_at_0_K_eV": {"Cr": -0.72, "Si": -1.6}, "in_equilibrium_with": ["N₂ gas at 1000 K and 1 bar", "solid CrN from the Materials Project"]}, "unpaired_electrons": {"+2": 0, "+1": 1, "0": 2, "-1": 3, "-2": 4}, "capture_of_a_carrier": {"charge_before": -1, "captures": "hole", "zero_phonon_line_eV": 3.38, "relaxation_energy_eV": 0.82, "mean_phonon_energy_meV": 95, "huang_rhys_factor": 8.6, "classical_barrier_to_nonradiative_capture_eV": 2.01, "emission_peak_if_radiative_eV": 2.57, "emission_width_at_300_K_eV": 0.67}, "further_charges_may_be_stable": true}, "bader_charges": {"method": "Bader's partition of r²SCAN's density in our DFT code, on VASP's structures and spins, in units of e. They are usually much smaller than formal charges.", "by_the_cell's_charge": {"+2": {"guest": 1.93, "atom_that_it_replaces": 3.21, "nearest_neighbours": [{"element": "N", "count": 4, "mean_charge": -1.78, "in_the_perfect_crystal": -2.41}]}, "+1": {"guest": 1.89, "atom_that_it_replaces": 3.21, "nearest_neighbours": [{"element": "N", "count": 4, "mean_charge": -1.93, "in_the_perfect_crystal": -2.41}]}, "0": {"guest": 1.8, "atom_that_it_replaces": 3.21, "nearest_neighbours": [{"element": "N", "count": 4, "mean_charge": -2.08, "in_the_perfect_crystal": -2.41}]}, "−1": {"guest": 1.65, "atom_that_it_replaces": 3.21, "nearest_neighbours": [{"element": "N", "count": 4, "mean_charge": -2.21, "in_the_perfect_crystal": -2.41}]}, "−2": {"guest": 1.36, "atom_that_it_replaces": 3.21, "nearest_neighbours": [{"element": "N", "count": 4, "mean_charge": -2.31, "in_the_perfect_crystal": -2.41}]}}}, "second_code": {"method": "Our DFT code repeated the stable states in r²SCAN as single points on VASP's structures and spins, with its own PAW files and its own energies of the elements. It then searched each for a lower electronic state, with the spin free and the atoms held. The structures, the band edges, any change in a larger supercell and any hydrogen-like estimate are taken from the first calculation, so those aren't checked.", "levels_above_valence_band": {"(+2/+1)": {"VASP_eV": 0.09, "dft_eV": 0.09, "difference_as_percent_of_the_gap": 0.0}, "(+1/0)": {"VASP_eV": 0.9, "dft_eV": 0.89, "difference_as_percent_of_the_gap": 0.0}, "(0/−1)": {"VASP_eV": 3.38, "dft_eV": 3.36, "difference_as_percent_of_the_gap": -0.3}, "(−1/−2)": {"VASP_eV": 4.88, "dft_eV": 4.86, "difference_as_percent_of_the_gap": -0.2}}, "formation_energy_from_the_elements_in_mid_gap": {"VASP_eV": 2.57, "dft_eV": 2.54, "difference_as_percent": -1.1}, "search_by_charge": {"+2": "It found no state more than 0.05 eV lower.", "+1": "It found no state more than 0.05 eV lower.", "0": "It found no state more than 0.05 eV lower.", "−1": "It found no state more than 0.05 eV lower.", "−2": "It found no state more than 0.05 eV lower."}}, "g0w0": {"method": "Our DFT code ran G₀W₀ from r²SCAN, without spin–orbit coupling, on the host's own cell, with a k-mesh of 3×2×2, and on the defect's closed shells, with the supercell's 84 sites and one k-point. A closed shell's quasiparticle gives the level with the atoms held, and our own code corrects that for the cell's size, taking its charge as a point. VASP's energy of the relaxation that follows is added where an electron leaves, and subtracted where one arrives. A level that takes several electrons at once is the mean of its steps. These levels weren't converged in the cell's size or checked against measurements, and a d or f level can depend strongly on the functional from which G₀W₀ starts.", "host's_gap_eV": 6.94, "levels": {"(+2/+1)": {"r²SCAN's_level_as_percent_of_HSE06's_gap": 1, "doubt": "Our DFT code warned of this quasiparticle, or it mixes several of r²SCAN's orbitals.", "G₀W₀'s_level_above_its_valence_band_eV": 0.23, "as_percent_of_its_gap": 3, "steps": [{"from_charge": 2, "to_charge": 1, "G₀W₀'s_level_with_the_atoms_held_eV": 0.72, "r²SCAN's_relaxation_energy_eV": 0.5, "change_in_a_larger_supercell_eV": 0.02}]}}}}, "HSE06": {"method": {"name": "HSE06 supercell at one k-point, with the atoms relaxed from where r²SCAN left them after a search in PBEsol, and also from where the other hybrid did, and corrected for its size, with r²SCAN's changes of energy in a larger supercell of 168 atoms", "program": "Our DFT code, after the semilocal runs in VASP 6.6.1, with our own scripts for the search, the relaxations and the size correction", "known_error": "As it's run here, against 45 measured levels of 3d metals on a site (19 in Si or Ge), this method was 0.18 eV off on average, or 16% of the gap (101% at worst), where guessing mid-gap is 24% off. Any that it didn't find in the gap (7) count as at its edge. That missed our pass mark, since it often mistook the change from one guest to another. As it's run here, 30 levels of 3d metals were 0.18 eV from measured ones on average, or 21% of their mean depth. Any that it didn't find in the gap (5) count as at its edge. The tests of the method as it's run here weren't blind: the calculation, and our rules for which values count, were refined after results on those cases had been seen, though nothing was fitted to them."}, "values": {"host_band_gap_eV": 6.13, "stable_charges": [1, 0, -1, -2], "transition_levels": [{"charges": "+1/0", "above_valence_band_eV": 0.36, "below_conduction_band_eV": 5.77}, {"charges": "0/-1", "above_valence_band_eV": 2.93, "below_conduction_band_eV": 3.2}, {"charges": "-1/-2", "above_valence_band_eV": 4.53, "below_conduction_band_eV": 1.6}], "capture_of_a_carrier": {"charge_before": 0, "captures": "electron", "zero_phonon_line_eV": 3.2, "relaxation_energy_eV": 0.91, "mean_phonon_energy_meV": 107, "huang_rhys_factor": 8.5, "classical_barrier_to_nonradiative_capture_eV": 1.44, "emission_peak_if_radiative_eV": 2.29, "emission_width_at_300_K_eV": 0.75}, "further_charges_may_be_stable": true}}, "DD-RSH-CAM": {"method": {"name": "DD-RSH-CAM supercell at one k-point, with the atoms relaxed from where r²SCAN left them after a search in PBEsol, and also from where the other hybrid did, and corrected for its size, with r²SCAN's changes of energy in a larger supercell of 168 atoms", "program": "Our DFT code, after the semilocal runs in VASP 6.6.1, with our own scripts for the search, the relaxations and the size correction", "known_error": "As it's run here, against 42 measured levels of 3d metals on a site (19 in Si or Ge), this method was 0.23 eV off on average, or 19% of the gap (89% at worst), where guessing mid-gap is 24% off. Any that it didn't find in the gap (7) count as at its edge. That missed our pass mark, since it often mistook the change from one guest to another. It gave no value for 3 more. As it's run here, 27 levels of 3d metals were 0.44 eV from measured ones on average, or 51% of their mean depth. We count that as a miss. Any that it didn't find in the gap (7) count as at its edge. It gave no value for 3 more, which may be the harder ones. The tests of the method as it's run here weren't blind: the calculation, and our rules for which values count, were refined after results on those cases had been seen, though nothing was fitted to them."}, "values": {"host_band_gap_eV": 7.26, "stable_charges": [1, 0, -1, -2, -4], "further_charges_may_be_stable": true, "transition_levels": [{"charges": "+1/0", "above_valence_band_eV": 0.55, "below_conduction_band_eV": 6.71}, {"charges": "0/-1", "above_valence_band_eV": 2.96, "below_conduction_band_eV": 4.3}, {"charges": "-1/-2", "above_valence_band_eV": 5.02, "below_conduction_band_eV": 2.24}, {"charges": "-2/-4", "above_valence_band_eV": 7.07, "below_conduction_band_eV": 0.19}], "capture_of_a_carrier": {"charge_before": 0, "captures": "electron", "zero_phonon_line_eV": 4.3, "relaxation_energy_eV": 1.03, "mean_phonon_energy_meV": 111, "huang_rhys_factor": 9.3, "classical_barrier_to_nonradiative_capture_eV": 2.58, "emission_peak_if_radiative_eV": 3.27, "emission_width_at_300_K_eV": 0.81}}}}, "agreement": "The functionals r²SCAN, HSE06 and DD-RSH-CAM agree that this defect can turn positive (a donor level) or negative (an acceptor level), but not on its charges: in r²SCAN it is stable at a charge of +2, +1, 0, −1 and −2; in HSE06 at +1, 0, −1 and −2; in DD-RSH-CAM at +1, 0, −1, −2 and −4. A level counts here however deep it is, and needn't dope the crystal. Further charges may be stable in each. Of the levels that can be compared, (0/−1) differs most: r²SCAN, HSE06 and DD-RSH-CAM put it 55%, 48% and 41% of the way up their gaps, and differ by 14% of the gap. These results aren't independent: the hybrids start from r²SCAN's structures and spins, or from each other's, and try no other charge, and r²SCAN takes HSE06's band edges.", "formation_energy_from_the_elements_in_mid_gap": {"about": "The guest comes from its element at 0 K, and any atom that it replaces returns to its own, so no compound limits their chemical potentials. The Fermi level is in the middle of HSE06's gap, and each method has its own lowest charge there. The elements have r²SCAN's structures and magnetic orders in each method, but for weak moments and moves worth under 0.05 eV, and any change that r²SCAN found in a larger supercell is added in each. Unless it's noted otherwise, the r²SCAN and rev-vdW-DF2 values are VASP's, shifted by our DFT code's difference from it on single points in r²SCAN. The HSE06 value comes from the same code and supercells as its levels, with no dispersion forces. The rev-vdW-DF2 value comes from single points in VASP on r²SCAN's structures and spins, at each charge within 0.5 eV of the lowest in r²SCAN. HSE06's and rev-vdW-DF2's formation energies haven't been checked against measurements. The charge in mid-gap is 0 in r²SCAN, −1 in HSE06, 0 in rev-vdW-DF2. HSE06's value rests on elemental Cr, and a hybrid is poorly suited to a magnetic metal.", "r²SCAN": {"program": "VASP, shifted towards our DFT code", "charge": 0, "energy_eV": 2.54}, "HSE06": {"program": "our DFT code", "charge": -1, "energy_eV": 2.62, "by_charge_with_fermi_level_at_valence_band_top_eV": {"+1": 2.4, "0": 2.75, "−1": 5.68, "−2": 10.22}}, "rev-vdW-DF2": {"program": "VASP, shifted towards our DFT code", "charge": 0, "energy_eV": 2.71}, "agreement": {"on_the_sign": "they agree", "spread_eV": 0.17, "spread_as_percent_of_the_mean_size": 6}}, "explaining_quantities": {"about": "These are for the first supercell, and the charges that came out stable, except those whose energy is only an estimate. Each functional relaxes from the last one's structure, and stops once it's predicted to gain under 8 meV more (16 in r²SCAN, after its first step), so distances may be a few hundredths of an Å off its own minimum, or still the last one's. One k-point can split bonds that should be equal, by as much as 6% for a soft centre in a narrow gap, and so a splitting of that size doesn't show a real distortion. A guest's move off its site may be false too. Orbitals are Kohn–Sham ones at the supercell's one k-point, which misses the band edges, and count from that functional's own valence-band top with no correction for the cell's charge, so they aren't transition levels. The nearest atoms needn't all be bonded.", "host_band_edges_on_r²SCAN's_structure_with_the_mean_potentials_aligned": {"r²SCAN": {"valence_band_top_eV": 0.0, "conduction_band_bottom_eV": 5.33}, "HSE06": {"valence_band_top_eV": -0.71, "conduction_band_bottom_eV": 5.42}}, "host_static_permittivity_in_r²SCAN_principal_values": [7.6, 7.8, 7.8], "r²SCAN": {"moments_and_shares": "within VASP's atomic spheres", "nearest_atoms_of_the_replaced_atom_Å": {"N": [1.73, 1.74, 1.74, 1.75]}, "by_charge": {"+2": {"nearest_atoms_Å": {"N": [1.73, 1.76, 1.77, 1.77]}, "guest_off_its_site_Å": 0.03, "largest_move_of_a_host_atom_Å": 0.09, "the_cell's_moment_μB": 0, "highest_filled_orbital": {"eV": -0.23, "percent_on_the_guest": 2}, "lowest_empty_orbital": {"eV": 0.3, "percent_on_the_guest": 70}}, "+1": {"no_atom_moved_in_this_functional": true, "nearest_atoms_Å": {"N": [1.78, 1.78, 1.8, 1.81]}, "guest_off_its_site_Å": 0.08, "largest_move_of_a_host_atom_Å": 0.1, "the_cell's_moment_μB": 1, "moment_on_the_guest_μB": 1.07, "highest_filled_orbital": {"eV": -0.07, "percent_on_the_guest": 41}, "lowest_empty_orbital": {"eV": 0.51, "percent_on_the_guest": 68}}, "0": {"nearest_atoms_Å": {"N": [1.81, 1.84, 1.84, 1.91]}, "guest_off_its_site_Å": 0.17, "largest_move_of_a_host_atom_Å": 0.15, "the_cell's_moment_μB": 2, "moment_on_the_guest_μB": 1.82, "highest_filled_orbital": {"eV": 0.37, "percent_on_the_guest": 62}, "lowest_empty_orbital": {"eV": 2.64, "percent_on_the_guest": 72}}, "-1": {"nearest_atoms_Å": {"N": [1.87, 1.91, 1.96, 1.97]}, "guest_off_its_site_Å": 0.22, "largest_move_of_a_host_atom_Å": 0.28, "the_cell's_moment_μB": 3, "moment_on_the_guest_μB": 2.52, "highest_filled_orbital": {"eV": 2.36, "percent_on_the_guest": 72}, "lowest_empty_orbital": {"eV": 3.6, "percent_on_the_guest": 78}}, "-2": {"nearest_atoms_Å": {"N": [1.97, 1.99, 2.0, 2.01]}, "guest_off_its_site_Å": 0.11, "largest_move_of_a_host_atom_Å": 0.34, "the_cell's_moment_μB": 4, "moment_on_the_guest_μB": 3.15, "highest_filled_orbital": {"eV": 3.62, "percent_on_the_guest": 82}, "lowest_empty_orbital": {"eV": 4.71, "percent_on_the_guest": 81}}}}, "HSE06": {"moments_and_shares": "Hirshfeld's and Voronoi's, in our DFT code", "nearest_atoms_of_the_replaced_atom_Å": {"N": [1.73, 1.74, 1.74, 1.75]}, "by_charge": {"+1": {"nearest_atoms_Å": {"N": [1.77, 1.77, 1.78, 1.81]}, "guest_off_its_site_Å": 0.07, "largest_move_of_a_host_atom_Å": 0.1, "the_cell's_moment_μB": 1, "moment_on_the_guest_μB": 1.11, "highest_filled_orbital": {"eV": -0.15, "percent_on_the_guest": 1}, "lowest_empty_orbital": {"eV": 1.55, "percent_on_the_guest": 56}}, "0": {"nearest_atoms_Å": {"N": [1.79, 1.83, 1.83, 1.9]}, "guest_off_its_site_Å": 0.17, "largest_move_of_a_host_atom_Å": 0.15, "the_cell's_moment_μB": 2, "moment_on_the_guest_μB": 1.88, "highest_filled_orbital": {"eV": -0.01, "percent_on_the_guest": 14}, "lowest_empty_orbital": {"eV": 3.8, "percent_on_the_guest": 58}}, "-1": {"nearest_atoms_Å": {"N": [1.86, 1.89, 1.95, 1.96]}, "guest_off_its_site_Å": 0.22, "largest_move_of_a_host_atom_Å": 0.26, "the_cell's_moment_μB": 3, "moment_on_the_guest_μB": 2.66, "highest_filled_orbital": {"eV": 1.84, "percent_on_the_guest": 50}, "lowest_empty_orbital": {"eV": 4.81, "percent_on_the_guest": 61}}, "-2": {"nearest_atoms_Å": {"N": [1.96, 1.99, 2.0, 2.02]}, "guest_off_its_site_Å": 0.1, "largest_move_of_a_host_atom_Å": 0.33, "the_cell's_moment_μB": 4, "moment_on_the_guest_μB": 3.41, "highest_filled_orbital": {"eV": 3.15, "percent_on_the_guest": 64}, "lowest_empty_orbital": {"eV": 6.11, "percent_on_the_guest": 55}}}}, "DD-RSH-CAM": {"moments_and_shares": "Hirshfeld's and Voronoi's, in our DFT code", "nearest_atoms_of_the_replaced_atom_Å": {"N": [1.73, 1.74, 1.74, 1.75]}, "by_charge": {"+1": {"nearest_atoms_Å": {"N": [1.78, 1.81, 1.82, 1.95]}, "guest_off_its_site_Å": 0.25, "largest_move_of_a_host_atom_Å": 0.21, "the_cell's_moment_μB": 1, "moment_on_the_guest_μB": 2.01, "highest_filled_orbital": {"eV": -0.18, "percent_on_the_guest": 0}, "lowest_empty_orbital": {"eV": 2.23, "percent_on_the_guest": 7}}, "0": {"nearest_atoms_Å": {"N": [1.78, 1.83, 1.83, 1.89]}, "guest_off_its_site_Å": 0.16, "largest_move_of_a_host_atom_Å": 0.15, "the_cell's_moment_μB": 2, "moment_on_the_guest_μB": 1.98, "highest_filled_orbital": {"eV": -0.08, "percent_on_the_guest": 1}, "lowest_empty_orbital": {"eV": 5.02, "percent_on_the_guest": 57}}, "-1": {"nearest_atoms_Å": {"N": [1.87, 1.9, 1.96, 1.97]}, "guest_off_its_site_Å": 0.21, "largest_move_of_a_host_atom_Å": 0.27, "the_cell's_moment_μB": 3, "moment_on_the_guest_μB": 2.73, "highest_filled_orbital": {"eV": 1.04, "percent_on_the_guest": 32}, "lowest_empty_orbital": {"eV": 6.36, "percent_on_the_guest": 60}}, "-2": {"nearest_atoms_Å": {"N": [1.98, 2.0, 2.01, 2.05]}, "guest_off_its_site_Å": 0.1, "largest_move_of_a_host_atom_Å": 0.36, "the_cell's_moment_μB": 4, "moment_on_the_guest_μB": 3.52, "highest_filled_orbital": {"eV": 2.44, "percent_on_the_guest": 58}, "lowest_empty_orbital": {"eV": 7.59, "percent_on_the_guest": 6}}, "-4": {"nearest_atoms_Å": {"N": [2.05, 2.09, 2.1, 2.19], "Si": [2.36]}, "guest_off_its_site_Å": 0.48, "largest_move_of_a_host_atom_Å": 1.05, "the_cell's_moment_μB": 4, "moment_on_the_guest_μB": 3.63, "highest_filled_orbital": {"eV": 3.52, "percent_on_the_guest": 17}, "lowest_empty_orbital": {"eV": 7.53, "percent_on_the_guest": 10}}}}}, "structure": {"host": {"relaxed_in": "r²SCAN", "relaxed_by": "our DFT code", "cell": {"a": 7.753, "c": 5.62}, "sites": [["Si", "6c", 0.082, 0.5124, 0], ["Si", "6c", 0.0863, 0.8328, 0.2922], ["N", "2a", 0, 0, 0.2929], ["N", "2b", "1/3", "2/3", 0.9444], ["N", "6c", 0.0034, 0.6852, 0.0387], ["N", "6c", 0.0456, 0.3902, 0.2727]], "starting_structure": "a calculated one from the Materials Project"}, "defect_in_r²SCAN": {"supercell_vectors_Å": [[3.876, -6.714, 5.62], [-7.753, 0.0, 5.62], [-3.876, -6.714, -5.62]], "the_16_nearest_atoms_from_the_guest_by_charge_Å": {"+2": [["N", -1.28, 1.15, 0.2], ["N", 0.16, -0.82, 1.55], ["N", 1.34, 1.1, -0.32], ["N", -0.36, -1.13, -1.32], ["N", 2.46, -1.26, 0.17], ["Si", 1.68, -1.76, 1.63], ["Si", 2.94, 0.39, -0.01], ["Si", -1.22, 2.2, 1.69], ["Si", -2.26, 1.6, -1.24], ["Si", 1.12, 2.83, -0.01], ["Si", -1.03, -0.54, 2.86], ["Si", -0.98, -0.52, -2.89], ["N", -1.32, 1.16, -2.61], ["Si", -0.3, -2.92, -1.19], ["N", 0.3, 2.99, 1.52], ["N", -1.34, 1.15, 3.02]], "+1": [["N", 1.32, 1.14, -0.34], ["N", -1.32, 1.18, 0.23], ["N", 0.09, -0.83, 1.59], ["N", -0.43, -1.15, -1.33], ["N", 2.39, -1.25, 0.2], ["Si", 1.6, -1.73, 1.67], ["Si", 2.88, 0.41, 0.01], ["Si", 1.06, 2.83, 0.01], ["Si", -2.29, 1.59, -1.19], ["Si", -1.28, 2.19, 1.68], ["Si", -1.05, -0.53, -2.85], ["Si", -1.08, -0.54, 2.86], ["Si", -0.36, -2.89, -1.17], ["N", -1.39, 1.16, -2.6], ["N", 0.24, 2.99, 1.53], ["N", -1.39, 1.15, 3.04]], "0": [["N", 1.29, 1.22, -0.33], ["N", -0.5, -1.13, -1.37], ["N", 0.05, -0.77, 1.67], ["N", -1.41, 1.26, 0.24], ["N", 2.28, -1.18, 0.21], ["Si", 1.51, -1.67, 1.7], ["Si", 2.81, 0.49, 0.02], ["Si", 0.98, 2.87, 0.04], ["Si", -2.34, 1.64, -1.14], ["Si", -1.12, -0.48, -2.83], ["Si", -1.35, 2.23, 1.66], ["Si", -0.44, -2.83, -1.17], ["Si", -1.12, -0.46, 2.88], ["N", -1.47, 1.21, -2.58], ["N", 0.17, 3.06, 1.56], ["Si", 2.49, -2.23, -1.16]], "-1": [["N", 1.3, 1.29, -0.39], ["N", -0.6, -1.2, -1.35], ["N", -0.06, -0.91, 1.73], ["N", -1.46, 1.3, 0.25], ["N", 2.21, -1.17, 0.24], ["Si", 2.74, 0.5, 0.03], ["Si", 1.42, -1.69, 1.73], ["Si", 0.95, 2.87, 0.05], ["Si", -1.17, -0.51, -2.78], ["Si", -2.39, 1.63, -1.1], ["Si", -1.4, 2.21, 1.67], ["Si", -0.51, -2.86, -1.15], ["Si", -1.17, -0.5, 2.89], ["N", -1.53, 1.18, -2.55], ["N", 0.12, 3.06, 1.58], ["Si", 2.42, -2.24, -1.12]], "-2": [["N", 1.41, 1.27, -0.53], ["N", -1.44, 1.36, 0.22], ["N", -0.36, -1.25, -1.52], ["N", 0.04, -1.0, 1.74], ["N", 2.4, -1.21, 0.21], ["Si", 1.54, -1.7, 1.67], ["Si", 2.81, 0.48, -0.05], ["Si", 1.05, 2.82, -0.02], ["Si", -1.3, 2.22, 1.62], ["Si", -2.28, 1.65, -1.17], ["Si", -1.03, -0.52, -2.84], ["Si", -1.06, -0.5, 2.85], ["Si", -0.38, -2.87, -1.24], ["N", -1.43, 1.17, -2.62], ["N", 0.23, 3.05, 1.51], ["N", -1.39, 1.21, 3.03]]}}}, "notes": {"on all the methods": ["Charges from +2 to −4 were calculated, in a supercell of 84 atoms whose images lie 9.6 Å apart. There, at one mean-value k-point, away from Γ, VASP relaxed 163 defect structures with PBEsol, and then, with r²SCAN, the best at each charge that the defect held. A relaxation stops, often at its first step in the second functional, once it is predicted to gain under 4 meV more in the first or 8 meV in the second (16 after its first step), and that gain is counted. One that runs out of steps may have up to 50 meV left. The size correction (after Kumagai and Oba) uses a static permittivity of 7.6 to 7.8 by axis. Of the structures in PBEsol, 44 began from random distortions on the reported site, at charges of +2, +1, 0, −1, −2, −3 and −4. Where PBEsol left other forms near the best there, the lowest few were relaxed in r²SCAN too. Last, eight in PBEsol began from the best structure of a nearby charge. That stage found no clearly lower state that is counted. Since the first supercell's size can decide between close structures, one more of them, at a charge of −2, was relaxed in r²SCAN in a larger one too. No clearly lower state came of that. Each of two sites of Si had its own search through the charges. The numbers here are for the site Si1, on which the defect costs least in r²SCAN, to within 0.05 eV, at a charge of 0.", "The levels on the other site are only for information, and are from r²SCAN's energies in the first supercell, counted from HSE06's valence-band top. On Si2 it costs 0.35 eV more in mid-gap, and has (+2/+1) at 0.15 eV; (+1/0) at 1.06 eV; (0/−1) at 3.41 eV; (−1/−2) at 4.59 eV; (−2/−4) at 5.77 eV, though that isn't settled. On Si2 the levels aren't settled, since at a charge of −2 a run didn't finish or didn't settle. So a lower state on another site may have been missed.", "Only the nearest neighbours are listed, so longer bonds may be left out.", "An element's sites are numbered in the order in which the structure lists them.", "Every value leaves out spin–orbit coupling, which in r²SCAN hardly changes the host's gap.", "The host was relaxed with its symmetry kept. On a coarser k-mesh that both codes took, VASP's gap with the supercell's PAW files differs from our DFT code's in HSE06 by +0.006 eV (+0.1%), and in DD-RSH-CAM by +0.043 eV (+0.6%). The conduction-band bottom is set by our DFT code's gap, so depths below it from VASP's cells would change by as much against VASP's own.", "DD-RSH-CAM's share of exact exchange comes from the electronic permittivity in r²SCAN, and wasn't made self-consistent. Fitted to the screening in the random-phase approximation on r²SCAN's bands, its inverse range is 1.46 Å⁻¹.", "The search can still miss a lower structure. In 91 settled defects of a random sample, twelve further random starting structures at each charge that they held lowered the least energy at some Fermi level by over 0.1 eV in 11, in r²SCAN's first supercell. The median of those falls was 0.4 eV (17% of the gap), and the largest 1.9 eV. Counting unstable charges too, 27 of 424 states fell by over 0.1 eV. This record's values include no such further random structures.", "To scale any error here, 0.1 eV is 1.6% of this crystal's gap in HSE06. The tests and other runs of ours that the methods' notes cite mostly used earlier builds of the programs."], "on r²SCAN": ["Aligned by the mean electrostatic potential, HSE06's valence-band top lies 0.71 eV below r²SCAN's, and its conduction-band bottom 0.09 eV above r²SCAN's, whose gap is 5.33 eV with the supercell's settings. Unless it is said below, a deep level stays put while those edges move, so its depth changes by that edge's shift.", "With r²SCAN, VASP also relaxed the states that are stable or nearly so in a larger supercell, of 168 atoms whose images lie 13.4 Å apart, and corrected them likewise. That changed their energies by −0.03 eV at +2, −0.01 eV at +1, −0.01 eV at 0, −0.04 eV at −1, −0.09 eV at −2, −0.11 eV at −3 and +0.03 eV at −4. The results include those changes, while the structures and the relaxation that follows a capture are the first cell's. Any other charge takes the change of the nearest one that was repeated. Counting from the valence-band top, the first cell alone gave (+2/+1) at 0.07 eV; (+1/0) at 0.89 eV; (0/−1) at 3.41 eV; (−1/−2) at 4.93 eV; (−2/−4) at 6.11 eV.", "At a charge of +2, it has 4 N at 1.73 to 1.77 Å, where Si had 4 N at 1.74 Å. At a charge of +1, with one unpaired electron and 82% of the atoms' spin on one Cr, it has 4 N at 1.78 to 1.81 Å, where Si had 4 N at 1.74 Å. At a charge of 0, with two unpaired electrons and 92% of the atoms' spin on one Cr, it has 4 N at 1.81 to 1.91 Å, where Si had 4 N at 1.74 Å. At a charge of −1, with three unpaired electrons and 96% of the atoms' spin on one Cr, it has 4 N at 1.87 to 1.97 Å, where Si had 4 N at 1.74 Å. At a charge of −2, with four unpaired electrons and 96% of the atoms' spin on one Cr, it has 4 N at 1.97 to 2.01 Å, where Si had 4 N at 1.74 Å.", "At a charge of −1 the defect can capture a hole from the valence-band top, which frees 3.38 eV. The atoms then move, by 1.2 amu^½ Å in mass-weighted distance, and give 0.82 eV to phonons, so the emission peaks at 2.57 eV. Of that relaxation, 0.24 eV is the correction for the cell's size, mostly for the ions' polarisation beyond it. The motion and its forces are only those within the cell. By the forces that set off that motion, the phonons' mean energy is 95 meV, and so the Huang–Rhys factor is 8.6. That makes the band 0.66 eV wide at half its height in the cold, and 0.67 eV at 300 K. The two states' parabolas cross 2.0 eV up, which is the classical barrier to capture without light. Any error in HSE06's gap passes into these energies. Stiff modes rule the phonons' mean energy, so the Huang–Rhys factor is a lower bound. This isn't the light of a transition within Cr's own d or f shells, which wasn't calculated. The hole is taken from its band's edge, though by this method it first traps itself in this crystal, by perhaps 0.29 eV, which would lower the zero-phonon line by as much. In our tests of an earlier version of this method in GaN, emission peaks were 0.15 to 0.9 eV too low, or 4 to 26% of its gap.", "At a charge of 0 at least one starting structure didn't settle, or moved atoms too far out for this cell, and is left out. Where Cr has a partly filled d or f shell, its levels are less sure, since r²SCAN misplaces such a shell. That near the valence-band top, and at so high a charge, (+2/+1) may not lie in the gap at all, given the error of the correction for the cell's size.", "N₂ is taken as no richer than at 1000 K and 1 bar, and all else is at 0 K. With the Fermi level less than 1.17 eV below the conduction-band bottom its energy is below zero, so it would form until it had pushed the Fermi level back.", "The size correction reaches 3.6 eV in the first supercell, so the energy at a charge of −3 and −4 is less sure. The level (+2/+1) lies inside r²SCAN's own valence band, and would leave the gap if it moved with that edge to HSE06's. By this method, the last hole at a charge of +2 is bound hardly more deeply, if at all, than one that traps itself in the perfect crystal, which gains perhaps 0.29 eV with its self-interaction avoided. So it may belong or pass to the host, and that charge may not be stable. HSE06 often makes so wide a gap too narrow, by a few tenths of an eV or, in the widest, by over 2 eV, so levels may lie further from one edge or both than is given, and one just inside the true gap may be missed. The edges' error also passes into the formation energies of charged states, and of those with a shallow or localised carrier.", "The search was cut short on the side of more negative charges, so one that isn't counted may be stable near the conduction band.", "The chemical potentials rest on energies at 0 K in r²SCAN, by our DFT code, of the elements, the host and any competing phases, each relaxed within its symmetry and searched for lower magnetic states in small cells. Those phases were picked from lists of known and predicted crystals by earlier calculations and learned potentials' estimates, so one may have been missed. Unmeasured cells that seem to be only the host with a little of the guest weren't counted."], "on HSE06": ["Our DFT code then relaxed the perfect cell and nine of the defect's structures in HSE06, on the same lattice. The perfect cell's atoms moved by up to 0.01 Å, which gained 0.01 eV, and the defect's structures were given the same moves beforehand. The valence-band top and the gap of 6.13 eV are HSE06's by our DFT code for the crystal's own cell, whose atoms were relaxed likewise, but on a k-mesh and with its symmetry kept. That hardly changed the gap.", "At each structure's end our DFT code searched for a lower electronic state, with the net spin free. The atoms were held in that search, so it can miss a state that is lower only once they have moved. For the states that count it found none more than 0.03 eV lower.", "At a charge of +2 the defect was also relaxed from the structure and spin that it has in DD-RSH-CAM, which gave no clearly lower state that it holds tightly. At a charge of +1 the defect was also relaxed from the structure and spin that it has in DD-RSH-CAM, which gave no clearly lower state that it holds tightly.", "With r²SCAN, VASP also relaxed the states that are stable or nearly so in a larger supercell, of 168 atoms whose images lie 13.4 Å apart, and corrected them likewise. That changed their energies by −0.03 eV at +2, −0.01 eV at +1, −0.01 eV at 0, −0.04 eV at −1, −0.09 eV at −2, −0.11 eV at −3 and +0.03 eV at −4. HSE06 wasn't run in that cell, and its energies at those charges are given the same changes. Any other charge takes the change of the nearest one that was repeated.", "As the Fermi level rises through the gap, the defect's charge goes from +1 to 0, then −1, then −2. (+1/0) lies 0.36 eV above the valence-band top and 5.77 eV below the conduction-band bottom. (0/−1) lies 2.93 eV above the valence-band top and 3.20 eV below the conduction-band bottom. (−1/−2) lies 4.53 eV above the valence-band top and 1.60 eV below the conduction-band bottom.", "Counting from the valence-band top, the study from r²SCAN's energies, in the same gap, has (+2/+1) at 0.09 eV; (+1/0) at 0.90 eV; (0/−1) at 3.38 eV; (−1/−2) at 4.87 eV.", "At a charge of +1, with one unpaired electron and 83% of the atoms' spin on one Cr, it has 4 N at 1.77 to 1.81 Å, where Si had 4 N at 1.74 Å. At a charge of 0, with two unpaired electrons and 91% of the atoms' spin on one Cr, it has 4 N at 1.79 to 1.90 Å, where Si had 4 N at 1.74 Å. At a charge of −1, with three unpaired electrons and 89% of the atoms' spin on one Cr, it has 4 N at 1.86 to 1.96 Å, where Si had 4 N at 1.74 Å. At a charge of −2, with four unpaired electrons and 85% of the atoms' spin on one Cr, it has 4 N at 1.96 to 2.02 Å, where Si had 4 N at 1.74 Å.", "The defect's own relaxation in HSE06 gained 0.05 eV at +2, 0.01 eV at +1, 0.01 eV at 0, 0.01 eV at −1, 0.02 eV at −2, 0.02 eV at −3 and 0.06 eV at −4.", "At a charge of 0 the defect can capture an electron from the conduction-band bottom, which frees 3.20 eV. The atoms then move, by 1.2 amu^½ Å in mass-weighted distance, and give 0.91 eV to phonons, so the emission peaks at 2.29 eV. Of that relaxation, 0.24 eV is the correction for the cell's size, mostly for the ions' polarisation beyond it. The motion and its forces are only those within the cell. By the forces that set off that motion, the phonons' mean energy is 107 meV, and so the Huang–Rhys factor is 8.5. That makes the band 0.73 eV wide at half its height in the cold, and 0.75 eV at 300 K. The two states' parabolas cross 1.4 eV up, which is the classical barrier to capture without light. Any error in HSE06's gap passes into these energies. Stiff modes rule the phonons' mean energy, so the Huang–Rhys factor is a lower bound. This isn't the light of a transition within Cr's own d or f shells, which wasn't calculated. This hybrid's light, as it's calculated here, wasn't checked against measurement.", "At a charge of 0 at least one starting structure didn't settle, or moved atoms too far out for this cell, and is left out. Where Cr has a partly filled d or f shell, its levels are less sure, since its starting structures and spins come from semilocal functionals, and a hybrid too can misplace such a shell.", "HSE06 often makes so wide a gap too narrow, by a few tenths of an eV or, in the widest, by over 2 eV, so levels may lie further from one edge or both than is given, and one just inside the true gap may be missed.", "The search was cut short on the side of more negative charges, so one that isn't counted may be stable near the conduction band."], "on DD-RSH-CAM": ["Our DFT code then relaxed the perfect cell and eight of the defect's structures in DD-RSH-CAM, on the same lattice. The perfect cell's atoms moved by up to 0.02 Å, which gained 0.04 eV, and the defect's structures were given the same moves beforehand. The valence-band top and the gap of 7.26 eV are DD-RSH-CAM's by our DFT code for the crystal's own cell, whose atoms were relaxed likewise, but on a k-mesh and with its symmetry kept. That widened the gap by 0.02 eV. DD-RSH-CAM's share of exact exchange falls from 100% at short range to 25% at long range, which is the inverse of the crystal's electronic permittivity, and is half way between at 0.3 Å.", "At each structure's end our DFT code searched for a lower electronic state, with the net spin free. The atoms were held in that search, so it can miss a state that is lower only once they have moved. At a charge of +2 the state that counts is that search's, with opposed moments and no net spin, and lies 1.08 eV below the state with no net spin from which the search began, which is part of its gain on relaxing.", "At a charge of +1 the defect was also relaxed from the structure and spin that it has in HSE06, which gave no clearly lower state that it holds tightly.", "With r²SCAN, VASP also relaxed the states that are stable or nearly so in a larger supercell, of 168 atoms whose images lie 13.4 Å apart, and corrected them likewise. That changed their energies by −0.03 eV at +2, −0.01 eV at +1, −0.01 eV at 0, −0.04 eV at −1, −0.09 eV at −2, −0.11 eV at −3 and +0.03 eV at −4. DD-RSH-CAM wasn't run in that cell, and its energies at those charges are given the same changes. Any other charge takes the change of the nearest one that was repeated.", "As the Fermi level rises through the gap, the defect's charge goes from +1 to 0, then −1, then −2, then −4. (+1/0) lies 0.55 eV above the valence-band top and 6.71 eV below the conduction-band bottom. (0/−1) lies 2.96 eV above the valence-band top and 4.30 eV below the conduction-band bottom. (−1/−2) lies 5.02 eV above the valence-band top and 2.24 eV below the conduction-band bottom. (−2/−4) lies 7.07 eV above the valence-band top and 0.19 eV below the conduction-band bottom. It takes more than one electron at once (negative U), and there the charge −3 lies 0.23 eV higher.", "Counting from the valence-band top, the study from r²SCAN's energies, in HSE06's gap of 6.1 eV, has (+2/+1) at 0.09 eV; (+1/0) at 0.90 eV; (0/−1) at 3.38 eV; (−1/−2) at 4.87 eV. That puts (+2/+1) 6.04 eV, (+1/0) 5.24 eV, (0/−1) 2.75 eV and (−1/−2) 1.26 eV below HSE06's conduction-band bottom.", "At a charge of +1, with one unpaired electron and 65% of the atoms' spin on one Cr, it has 4 N at 1.78 to 1.95 Å, where Si had 4 N at 1.74 Å, and lies 0.3 Å off the site. At a charge of 0, with two unpaired electrons and 92% of the atoms' spin on one Cr, it has 4 N at 1.78 to 1.89 Å, where Si had 4 N at 1.74 Å. At a charge of −1, with three unpaired electrons and 91% of the atoms' spin on one Cr, it has 4 N at 1.87 to 1.97 Å, where Si had 4 N at 1.74 Å. At a charge of −2, with four unpaired electrons and 88% of the atoms' spin on one Cr, it has 4 N at 1.98 to 2.05 Å, where Si had 4 N at 1.74 Å. At a charge of −4, with four unpaired electrons and 89% of the atoms' spin on one Cr, it has 4 N at 2.05 to 2.19 Å and 1 Si at 2.36 Å, where Si had 4 N at 1.74 Å, and lies 0.5 Å off the site, and one N atom has moved 1.0 Å away from the defect's site.", "The defect's own relaxation in DD-RSH-CAM gained 1.21 eV at +2, 0.30 eV at +1, 0.02 eV at 0, 0.01 eV at −1, 0.05 eV at −2, 0.09 eV at −3 and 0.18 eV at −4.", "At a charge of 0 the defect can capture an electron from the conduction-band bottom, which frees 4.30 eV. The atoms then move, by 1.2 amu^½ Å in mass-weighted distance, and give 1.03 eV to phonons, so the emission peaks at 3.27 eV. Of that relaxation, 0.24 eV is the correction for the cell's size, mostly for the ions' polarisation beyond it. The motion and its forces are only those within the cell. By the forces that set off that motion, the phonons' mean energy is 111 meV, and so the Huang–Rhys factor is 9.3. That makes the band 0.80 eV wide at half its height in the cold, and 0.81 eV at 300 K. The two states' parabolas cross 2.6 eV up, which is the classical barrier to capture without light. Any error in DD-RSH-CAM's gap passes into these energies. Stiff modes rule the phonons' mean energy, so the Huang–Rhys factor is a lower bound. This isn't the light of a transition within Cr's own d or f shells, which wasn't calculated. This hybrid's light, as it's calculated here, wasn't checked against measurement.", "At a charge of 0 at least one starting structure didn't settle, or moved atoms too far out for this cell, and is left out. Where Cr has a partly filled d or f shell, its levels are less sure, since its starting structures and spins come from semilocal functionals, and a hybrid too can misplace such a shell. That near the conduction-band bottom, and at so high a charge, (−2/−4) may not lie in the gap at all, given the error of the correction for the cell's size. The search stops at a charge of −4, though the defect may have room for more electrons. So a level may be missing where the Fermi level is high.", "In the study in r²SCAN, the last electron at a charge of −4 is bound hardly more deeply, if at all, than one that traps itself in the perfect crystal, which gains 0.35 eV with its self-interaction avoided. So it may belong or pass to the host, and that charge may not be stable.", "The search can miss holes that are trapped on separate anions, and the hybrid was given a further start for them only where its notes say so, on one choice of atoms. So a state with several holes may lie lower than any here, by some tenths of an eV or more, which would move or add levels on the valence band's side."]}, "run_times": ["HSE06 single point, with a search for lower states, in our DFT code, 2 runs (84 atoms): 182 to 870 s each on 8 vCPUs (AMD EPYC).", "HSE06 relaxation, with a search for lower states, in our DFT code, 10 runs (84 atoms): 106 to 1,398 s each on 8 vCPUs (AMD EPYC, Intel Xeon).", "HSE06 band edges of the host in our DFT code (28 atoms): 16 s on 16 vCPUs (AMD EPYC).", "HSE06 relaxation of the host's own cell in our DFT code (28 atoms): 45 s on 8 vCPUs (AMD EPYC).", "HSE06 band edges of the host in our DFT code (28 atoms): 135 s on 8 vCPUs (Intel Xeon).", "DD-RSH-CAM single point, with a search for lower states, in our DFT code, 2 runs (84 atoms): 237 to 2,184 s each on 8 vCPUs (AMD EPYC, Intel Xeon).", "DD-RSH-CAM relaxation, with a search for lower states, in our DFT code, 9 runs (84 atoms): 117 to 3,872 s each on 8 vCPUs (AMD EPYC, Intel Xeon).", "DD-RSH-CAM band edges of the host in our DFT code (28 atoms): 34 s on 16 vCPUs (AMD EPYC).", "DD-RSH-CAM relaxation of the host's own cell in our DFT code (28 atoms): 90 s on 8 vCPUs (AMD EPYC).", "DD-RSH-CAM band edges of the host in our DFT code (28 atoms): 92 s on 8 vCPUs (AMD EPYC).", "HSE06 single point of a reference in our DFT code, 2 runs (2 atoms): 13 to 151 s each on 8 vCPUs (AMD EPYC, Intel Xeon).", "r²SCAN single point, with a search for lower states, in our DFT code, 6 runs (84 atoms): 33 to 326 s each on 8 vCPUs (AMD EPYC, Intel Xeon).", "r²SCAN single point of a reference in our DFT code, 2 runs (2 atoms): 3 to 21 s each on 8 vCPUs (AMD EPYC, Intel Xeon).", "G₀W₀ of the host in our DFT code (28 atoms): 11 s on 16 vCPUs (AMD EPYC).", "G₀W₀ of a doped supercell in our DFT code (84 atoms): 88 s on 16 vCPUs (Intel Xeon)."]}